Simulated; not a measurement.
{"formula": "InCrSe2", "space_group": "R3m", "property": "electric field gradients and quadrupole couplings", "method": {"name": "r²SCAN", "program": "dft", "known_error": "In our tests on 74 crystals, none a known magnet or with a U, 83 quadrupole couplings lay typically 10% from the measured ones, but small ones can be far off, and in four salts with nearly degenerate d orbitals Fe's Mössbauer splittings were mostly 1.6 to 3 times too large."}, "notes": ["The gradients are for atoms at rest. Vzz is the tensor's principal value of largest size. A coupling is the size of eQVzz/h, for the isotope's tabulated quadrupole moment Q (Stone, IAEA, INDC(NDS)-0833, 2021). A site's number counts its element's sites in the structure's order.", "Spin–orbit coupling is left out, which can move the gradients at and beside In. In our tests it moved some heavy elements' by next to nothing, and Bi's in Bi₂Se₃ by over half.", "The gradients are those of the magnetic state, whose order, uneven filling of the orbitals or slight distortion can give a site a gradient or an asymmetry that the structure's symmetry forbids. Where it makes a site's atoms differ, the largest is given. An NQR line leaves out the hyperfine field of that order, which would split it.", "The remaining notes are on the crystal's structure and ground state.", "Without a U, r²SCAN can turn an insulating sulfide or selenide with moments into a metal, as r²SCAN did GaV₄S₈ in our tests, though most such metals had no gap in HSE06 either.", "r²SCAN can give a metal moments that are too large, or that the real one lacks, and can choose the wrong order."], "caution": "Some of these results are doubtful; see the notes after them.", "values": {"sites": {"In": {"Vzz_1e21_V_per_m2": -2.98, "asymmetry": 0.0, "Vzz_axis": "along c", "isotope": "115In", "quadrupole_coupling_size_MHz": 55.6, "highest_NQR_line_MHz": 9.27}, "Cr": {"Vzz_1e21_V_per_m2": 0.96, "asymmetry": 0.0, "isotope": "53Cr", "quadrupole_coupling_size_MHz": 3.47, "highest_NQR_line_MHz": 1.73}, "Se1": {"Vzz_1e21_V_per_m2": 3.0, "asymmetry": 0.0}, "Se2": {"Vzz_1e21_V_per_m2": 4.54, "asymmetry": 0.0}}}, "structure": {"cell": {"a": 3.75, "c": 22.505}, "sites": [["In", "3a", 0, 0, 0], ["Cr", "3a", 0, 0, 0.1659], ["Se", "3a", 0, 0, 0.5596], ["Se", "3a", 0, 0, 0.7707]], "relaxed_in": "r²SCAN", "starting_structure": "a calculated one from the Alexandria database"}, "ground_state": {"method": "r²SCAN", "program": "dft", "energy_above_hull_meV_per_atom": 65, "magnetic_order": "ferromagnetic"}, "notes_on_the_results": {"notes": ["By Löwdin's projections, In's p orbital along the axis of Vzz holds 0.40 electrons, and the two across it 0.36 each on average. These counts move charge from anions to cations, so they compare only between sites with like neighbours, and to about 0.03 electron. In our tests an imbalance of under 0.2 electron followed the gradient poorly.", "At Cr, Se1 and Se2, a coarser mesh of k-points may change the gradient by up to a quarter, or by 0.04 × 10²¹ V/m² where it is small."]}, "run_times": {"this_property": ["r²SCAN single point with electric field gradients, 2 runs (4 atoms, spin-polarised): 50 s (5,324 k-points) and 1.8 min (10,800 k-points) on 16 vCPUs (AMD EPYC).", "r²SCAN single point (4 atoms, 3,136 k-points, spin-polarised): 79 s on 16 vCPUs (Intel Xeon).", "Together these used 64 vCPU-minutes."]}}